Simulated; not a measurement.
{"material": "amorphous SiO₂/largely crystalline HfO₂ with an oxide layer of Ho", "family": "dipole layers between amorphous silica and largely crystalline hafnia", "design": {"dopant": "Ho", "codopant": null, "share": 50}, "added_cations_1e14_per_cm2": {"Ho": 7.26}, "method": "Learned potentials made this structure. NEP89 quenched the two films, and PET-MAD relaxed them, and then, with every mass set to 25 u, melted the middle of the stack at 5000 K, held it at 3200 K for 4.5 ps, cooled it to 1400 K in 9 ps and then to 100 K, and relaxed it. r²SCAN in our DFT code at 500 eV (PAW, Γ point, dipole correction) then relaxed it for up to 12 steps, towards 0.12 eV/Å. Atoms tagged 0 stayed where the potentials put them, and those tagged 2 moved as one body. The undoped stacks' and crystalline oxides' values were calculated beforehand in our DFT code, with the same PAW files. A threshold shift is the vacuum step of a blank, which is the same stack with a layer of HfO₂, less this stack's. The learned potential is poor for open 4f shells, so it melted Y in place of Ho, and only the DFT relaxation tells the two apart. There Ho is trivalent, with its 4f electrons held in the core, so their levels are left out of the gap.", "check_against_measurements": "This method missed its check: for six elements, differences between mean shifts were 0.32 V off, where 0.25 was allowed and predicting no change gives 0.44. That supports a large change's direction, and not its size. The other quantities are unchecked. No measured shift was compared for Ho.", "limits": "There is no silicon channel, gate metal or fixed charge, and the layer was put at the interface by hand. The potentials have no explicit long-range electrostatics. PET-MAD's energies favour large dipoles more than r²SCAN's do, so it probably exaggerates differences between layers. The slab's free faces can set its gap. The melt's height is fixed by an assumed volume for each oxide, which the added thickness mostly repeats.", "note": "This is one small glass. Its step scatters from glass to glass by 0.6 to 1.2 V, depending on the layer, so only the mean of many is a prediction. A state's shares are as our DFT code divides it among the atoms, and another division would give other shares.", "caution": "Some of these results are doubtful; see the notes after them.", "zero_of_the_shifts": "The blank only adds HfO₂ to HfO₂, which should shift nothing, yet its vacuum step lies 0.26 ± 0.05 V from that of the stack with no layer, for an unknown cause. So the zero of these shifts is unsure by about that much, and those from the blank were mostly more negative than the measured ones.", "threshold_shift_of_all_cells_V": {"mean": -0.288, "standard_error": 0.065, "cells": 128, "mean_from_the_stack_with_no_layer": -0.023}, "r2SCAN": {"vacuum_step_hafnia_less_silica_eV": -0.381, "slab_gap_eV": 4.437, "highest_filled_state_shares": {"O": 0.95, "Si": 0.0, "Hf": 0.04, "Ho": 0.0}, "lowest_empty_state_shares": {"O": 0.64, "Si": 0.1, "Hf": 0.13, "Ho": 0.13}, "threshold_shift_V": -1.208, "largest_force_left_eV_per_angstrom": 0.105, "dopants": {"Ho": {"effective_coordination_number": 4.88, "oxygen_bond_angstrom": 2.222, "share_of_its_oxygens_on_Si": 0.57, "share_of_its_oxygens_on_Hf": 0.39}}, "Si_O_Si_bridges": 41, "oxygens_on_one_Si": 14, "O_O_bonds": 0}, "structure_from_the_learned_potentials": {"cell_angstrom": [10.5, 10.5, 29.0], "elements": "O Si O O Si O O O O O O O Si Si O O Si Si O O Si O O O O O O Si Si O Si Si O Si Si Si O Si O O O Si Si O O O O O Si Si O O Si Si O O O O O O Si O O O O Si O O O O Si O O O O Hf O O Hf O O O O O O O Hf O O O O O O Hf O O O O Hf O O O Hf Hf O O Hf Hf O O O O O O O O Hf O Hf O Hf Hf O Hf O Hf O Hf O Hf Hf O Hf O O Hf O Hf Hf O O Hf O Hf O O O Ho Ho Ho O O O O Ho O O Ho O Ho O Ho O Ho", "tags": "11101010001001110000010010011111101100010101111100010010000101001011001012222211221111222121212211221211112221111112122212222121211121212221121111111111111111111111", "positions_angstrom": [[5.425, 0.603, 16.253], [1.899, 6.591, 11.041], [8.868, 0.116, 11.841], [10.174, 3.996, 5.221], [7.669, 9.837, 12.629], [6.128, 1.006, 5.699], [6.215, 10.267, 12.117], [4.032, 7.667, 8.322], [0.287, 7.834, 7.537], [8.171, 8.088, 7.886], [2.713, 6.277, 12.478], [9.475, 1.37, 5.612], [5.433, 10.312, 6.593], [3.106, 4.182, 9.524], [9.653, 9.175, 9.858], [0.35, 6.684, 11.361], [9.619, 8.668, 8.286], [2.504, 10.096, 6.854], [2.319, 4.42, 5.599], [2.261, 8.677, 6.052], [0.765, 8.012, 5.992], [6.953, 7.18, 9.924], [1.303, 0.606, 6.482], [10.314, 9.224, 5.381], [0.371, 3.188, 12.042], [5.412, 8.695, 6.275], [7.575, 3.194, 5.523], [5.074, 3.465, 14.726], [4.99, 0.237, 11.101], [6.485, 9.327, 17.992], [6.982, 7.08, 11.548], [9.305, 0.259, 10.262], [10.116, 4.012, 9.821], [4.936, 7.294, 7.018], [4.107, 0.656, 15.324], [0.578, 2.792, 10.511], [6.409, 2.52, 7.825], [6.594, 1.3, 8.886], [6.242, 6.45, 7.465], [4.399, 4.11, 10.443], [8.523, 5.543, 8.445], [2.778, 5.549, 14.006], [10.264, 0.127, 6.266], [8.053, 0.985, 9.498], [2.041, 2.96, 9.818], [2.278, 5.55, 9.897], [5.492, 7.038, 12.154], [7.931, 8.237, 12.241], [9.132, 2.937, 5.929], [0.816, 5.0, 5.853], [6.099, 10.469, 8.076], [2.538, 8.064, 10.561], [6.217, 2.586, 6.2], [9.75, 4.507, 8.318], [4.204, 4.747, 13.967], [9.269, 3.171, 7.533], [0.504, 5.069, 7.451], [4.152, 6.164, 6.141], [0.719, 6.55, 5.289], [4.664, 9.43, 10.139], [3.755, 4.588, 6.372], [4.069, 9.668, 14.635], [2.544, 9.824, 8.447], [3.454, 4.271, 7.936], [1.664, 4.45, 14.4], [7.463, 6.754, 8.458], [3.69, 0.336, 11.993], [0.047, 1.287, 10.154], [3.888, 0.28, 6.452], [4.923, 3.544, 5.873], [3.429, 8.765, 9.339], [9.679, 10.195, 7.729], [0.061, 7.989, 16.103], [2.781, 2.442, 21.759], [0.055, 2.433, 21.954], [4.185, 7.683, 22.249], [2.813, 0.684, 23.71], [8.065, 0.685, 23.711], [2.519, 5.954, 19.614], [4.248, 2.434, 18.259], [0.049, 5.93, 21.958], [8.059, 4.184, 23.725], [6.397, 6.09, 18.045], [9.197, 5.982, 18.122], [2.614, 0.672, 16.005], [6.637, 7.686, 19.993], [9.432, 4.18, 22.25], [2.809, 4.182, 23.72], [0.374, 0.678, 23.769], [1.45, 4.18, 19.793], [2.772, 5.927, 21.762], [7.61, 5.586, 11.81], [8.022, 5.928, 21.764], [7.799, 5.91, 19.588], [8.032, 2.444, 21.764], [0.056, 9.428, 21.95], [3.926, 0.612, 20.049], [3.922, 7.701, 20.122], [1.523, 2.432, 23.342], [8.062, 7.681, 23.715], [1.383, 7.707, 19.823], [5.62, 7.688, 23.779], [5.234, 7.697, 18.548], [10.485, 0.699, 18.391], [9.4, 2.444, 18.471], [1.166, 6.025, 17.95], [4.185, 4.184, 22.249], [6.774, 2.436, 23.346], [5.302, 9.432, 21.958], [6.691, 4.026, 19.442], [1.446, 0.714, 19.839], [1.388, 2.398, 17.92], [9.082, 9.52, 18.056], [3.944, 4.271, 20.03], [9.183, 0.568, 20.101], [0.37, 7.681, 23.774], [10.417, 4.196, 18.453], [5.625, 0.684, 23.772], [9.437, 7.679, 22.246], [5.618, 4.184, 23.778], [7.784, 9.425, 19.686], [4.191, 0.686, 22.246], [2.81, 7.681, 23.717], [6.769, 5.933, 23.349], [5.306, 2.437, 21.956], [7.801, 2.308, 19.635], [5.298, 5.936, 21.963], [2.55, 9.454, 19.634], [2.779, 9.431, 21.761], [5.126, 4.386, 18.18], [10.416, 7.746, 18.349], [6.274, 3.409, 13.677], [1.522, 9.428, 23.342], [4.123, 2.128, 14.579], [8.031, 9.431, 21.762], [2.673, 2.435, 19.586], [0.368, 4.18, 23.776], [9.442, 0.68, 22.244], [6.772, 9.433, 23.344], [1.204, 9.438, 18.004], [9.13, 4.295, 20.13], [1.518, 5.928, 23.346], [3.89, 9.31, 18.038], [5.271, 0.617, 18.365], [2.629, 6.773, 15.058], [10.043, 0.868, 16.314], [5.299, 3.94, 16.234], [2.172, 8.954, 15.943], [3.398, 8.83, 12.798], [5.513, 4.728, 12.112], [1.463, 9.032, 13.78], [9.777, 6.262, 13.974], [6.576, 0.6, 20.006], [8.049, 9.868, 14.205], [7.848, 0.158, 16.382], [5.574, 1.434, 10.163], [10.34, 3.946, 16.435], [1.085, 2.332, 15.719], [7.064, 1.602, 17.835], [9.728, 5.054, 12.202], [9.17, 7.728, 20.038], [0.48, 5.825, 15.725], [3.893, 6.065, 18.103], [9.951, 8.367, 13.912]]}, "structure_after_r2SCAN": {"cell_angstrom": [10.5, 10.5, 29.0], "elements": "O Si O O Si O O O O O O O Si Si O O Si Si O O Si O O O O O O Si Si O Si Si O Si Si Si O Si O O O Si Si O O O O O Si Si O O Si Si O O O O O O Si O O O O Si O O O O Si O O O O Hf O O Hf O O O O O O O Hf O O O O O O Hf O O O O Hf O O O Hf Hf O O Hf Hf O O O O O O O O Hf O Hf O Hf Hf O Hf O Hf O Hf O Hf Hf O Hf O O Hf O Hf Hf O O Hf O Hf O O O Ho Ho Ho O O O O Ho O O Ho O Ho O Ho O Ho", "tags": "11101010001001110000010010011111101100010101111100010010000101001011001012222211221111222121212211221211112221111112122212222121211121212221121111111111111111111111", "positions_angstrom": [[5.394, 0.641, 16.056], [1.879, 6.594, 10.95], [8.844, 0.139, 11.809], [10.174, 3.996, 5.221], [7.652, 9.842, 12.583], [6.128, 1.006, 5.699], [6.192, 10.27, 12.101], [4.032, 7.667, 8.322], [0.287, 7.834, 7.537], [8.171, 8.088, 7.886], [2.694, 6.311, 12.375], [9.475, 1.37, 5.612], [5.433, 10.312, 6.593], [3.108, 4.176, 9.514], [9.656, 9.184, 9.852], [0.322, 6.636, 11.211], [9.619, 8.668, 8.286], [2.504, 10.096, 6.854], [2.319, 4.42, 5.599], [2.261, 8.677, 6.052], [0.765, 8.012, 5.992], [6.935, 7.19, 9.905], [1.303, 0.606, 6.482], [10.314, 9.224, 5.381], [0.348, 3.186, 12.041], [5.412, 8.695, 6.275], [7.575, 3.194, 5.523], [5.061, 3.451, 14.56], [4.972, 0.232, 11.087], [6.459, 9.355, 17.78], [6.981, 7.089, 11.526], [9.306, 0.271, 10.242], [10.116, 4.001, 9.812], [4.936, 7.294, 7.018], [4.069, 0.675, 15.139], [0.578, 2.789, 10.515], [6.409, 2.52, 7.825], [6.594, 1.3, 8.886], [6.242, 6.45, 7.465], [4.412, 4.094, 10.408], [8.523, 5.543, 8.445], [2.809, 5.572, 13.881], [10.264, 0.127, 6.266], [8.064, 1.005, 9.47], [2.04, 2.968, 9.827], [2.302, 5.56, 9.824], [5.493, 7.018, 12.124], [7.924, 8.251, 12.194], [9.132, 2.937, 5.929], [0.816, 5.0, 5.853], [6.099, 10.469, 8.076], [2.501, 8.079, 10.505], [6.217, 2.586, 6.2], [9.75, 4.507, 8.318], [4.23, 4.764, 13.81], [9.269, 3.171, 7.533], [0.504, 5.069, 7.451], [4.152, 6.164, 6.141], [0.719, 6.55, 5.289], [4.669, 9.417, 10.128], [3.755, 4.588, 6.372], [4.043, 9.66, 14.505], [2.544, 9.824, 8.447], [3.454, 4.271, 7.936], [1.693, 4.476, 14.26], [7.463, 6.754, 8.458], [3.646, 0.319, 11.94], [0.058, 1.285, 10.144], [3.888, 0.28, 6.452], [4.923, 3.544, 5.873], [3.43, 8.77, 9.327], [9.679, 10.195, 7.729], [0.075, 8.0, 15.961], [2.743, 2.453, 21.539], [0.017, 2.445, 21.733], [4.147, 7.695, 22.029], [2.775, 0.696, 23.49], [8.027, 0.697, 23.49], [2.496, 5.962, 19.403], [4.211, 2.447, 18.059], [0.011, 5.942, 21.738], [8.021, 4.196, 23.504], [6.376, 6.101, 17.835], [9.174, 5.999, 17.901], [2.573, 0.684, 15.808], [6.6, 7.704, 19.776], [9.394, 4.192, 22.029], [2.771, 4.194, 23.499], [0.336, 0.69, 23.548], [1.421, 4.182, 19.574], [2.734, 5.939, 21.542], [7.637, 5.601, 11.76], [7.984, 5.939, 21.543], [7.773, 5.927, 19.368], [7.994, 2.455, 21.543], [0.018, 9.44, 21.73], [3.893, 0.608, 19.823], [3.892, 7.716, 19.895], [1.485, 2.444, 23.121], [8.024, 7.693, 23.494], [1.352, 7.719, 19.617], [5.582, 7.699, 23.559], [5.213, 7.706, 18.33], [10.46, 0.716, 18.189], [9.374, 2.455, 18.249], [1.146, 6.032, 17.755], [4.147, 4.196, 22.028], [6.736, 2.448, 23.126], [5.263, 9.444, 21.737], [6.664, 4.044, 19.243], [1.413, 0.736, 19.635], [1.361, 2.4, 17.693], [9.053, 9.545, 17.844], [3.914, 4.286, 19.814], [9.15, 0.583, 19.88], [0.332, 7.693, 23.554], [10.386, 4.205, 18.238], [5.587, 0.696, 23.551], [9.399, 7.691, 22.026], [5.58, 4.196, 23.558], [7.746, 9.444, 19.479], [4.153, 0.698, 22.025], [2.772, 7.692, 23.496], [6.731, 5.945, 23.129], [5.268, 2.448, 21.736], [7.778, 2.327, 19.425], [5.26, 5.947, 21.742], [2.525, 9.467, 19.424], [2.741, 9.443, 21.54], [5.105, 4.396, 17.994], [10.391, 7.755, 18.163], [6.27, 3.366, 13.521], [1.484, 9.44, 23.121], [4.085, 2.14, 14.386], [7.993, 9.443, 21.542], [2.634, 2.447, 19.371], [0.33, 4.191, 23.555], [9.404, 0.692, 22.024], [6.734, 9.444, 23.123], [1.176, 9.462, 17.812], [9.099, 4.31, 19.903], [1.48, 5.94, 23.125], [3.845, 9.306, 17.797], [5.234, 0.64, 18.159], [2.664, 6.804, 14.921], [10.007, 0.888, 16.104], [5.294, 3.93, 16.056], [2.193, 8.973, 15.827], [3.336, 8.804, 12.716], [5.573, 4.725, 12.014], [1.437, 9.035, 13.676], [9.806, 6.323, 13.855], [6.538, 0.619, 19.795], [8.039, 9.861, 14.151], [7.816, 0.174, 16.249], [5.573, 1.429, 10.156], [10.33, 3.973, 16.223], [1.027, 2.33, 15.522], [7.025, 1.638, 17.635], [9.734, 5.072, 12.156], [9.13, 7.743, 19.818], [0.521, 5.84, 15.566], [3.87, 6.064, 17.892], [9.935, 8.421, 13.901]]}, "notes_on_the_results": {"known_limit": "Where our DFT code holds a lanthanide's 4f shell in the core, it uses pslibrary's PAW files with an added f projector. That projector was set by agreement with VASP, so a repeat in VASP isn't wholly independent. "}, "run_times": ["melt and quench of 2 cells with the learned potential PET-MAD, 64 runs (164 atoms): 2,412 to 5,199 s each on 4 vCPUs (AMD EPYC, Intel Xeon).", "r²SCAN relaxation in our DFT code, 128 runs (164 atoms): 117 to 1,041 s each on 16 vCPUs (AMD EPYC, Intel Xeon).", "HSE06 single point in our DFT code, 4 runs (164 atoms): 493 to 879 s each on 16 vCPUs (AMD EPYC, Intel Xeon)."]}